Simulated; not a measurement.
{"property": "core-level binding energies and their shifts (XPS)", "surface": "bare RuAl(110)", "species": "HCl (hydrogen chloride), adsorbed whole. Its Cl is bonded to 1 Ru of the surface.", "structure_from": "r²SCAN+rVV10 in our DFT code relaxed it, after a search with a learned potential. It's the lowest structure found in which the adsorbate stays whole, but the search also met a lower product of a reaction. In that functional it lies at -0.49 eV from the clean slab and the free adsorbate.", "series": ["Core levels after adsorption of the hydrides of Si, P, S and Cl on bare RuAl(110), changing the element", "Core levels after adsorption of the hydrogen halides on bare RuAl(110), changing the halogen", "Core levels after adsorption of chlorinating gases on bare RuAl(110), changing the gas", "Core levels after adsorption of HCl on bare silicides and aluminides, changing the compound"], "slab": "The slab was cut from the bulk crystal, with 4 atomic layers. The lowest 2 are held at the bulk's places. Here its cell has 32 Ru, 32 Al, Cl and H in all, on 1.00 nm², which makes 1.00 of the added species per nm².", "definition": "A binding energy is the energy that takes one electron out of that atom's core shell, with the other electrons relaxed and the nuclei held, as in the main line of an X-ray photoelectron spectrum (XPS). It counts from the Fermi level. For a shift from a gas, the clean face's work function is added. A shift is this line less the other, so that a positive one is a higher binding energy. Its initial-state part is the change in the depth of the shell's Kohn–Sham level without a hole, and its final-state part is the rest, which is negative where the hole is better screened. Satellites, multiplets and vibrations are left out.", "method": "Plane-wave PAW DFT in VASP 6.6.1, in r²SCAN, RPBE and PBEsol, all on that one structure, with a cutoff of 450 eV, real-space projectors, Gaussian smearing of 0.15 eV, a Γ-centred 3×3 mesh, and the Coulomb kernel cut off across the vacuum. The PAW files are Ru, Al_GW, Cl_GW and H. Each energy is the difference of two self-consistent total energies, with and without the hole (ΔSCF). The hole is spherical and has no spin, and the rest of the core is frozen. The runs have no spin. The electron goes to the Fermi level. Our own classical correction, for a charge and its mirror image with the calculated dipole, takes out the repulsion of the hole's periodic images. Charges are Bader's, from critic2, and count the hole's own. They're only a rough guide to a shift, since a hole makes its atom's basin swell, and the border between two atoms of one element moves easily. So a species' gain of Bader electrons overstates what the hole draws from the slab, most of all where its atom is bonded to the surface. A bond here is a distance within about 0.4 Å of the sum of two covalent radii.", "scale": "The calculation gives only differences, so each functional is made to match one measured line of each element, which no shift depends on: Cl 2p3/2 at 207.39 eV in HCl gas (as given by Beach, 1985); Ru 3d5/2 at 280 eV from the Fermi level in ruthenium (as given by the X-Ray Data Booklet); Al 2p3/2 at 72.7 eV from the Fermi level in aluminium (as given by Preobrajenski et al., 2021).", "known_errors": "Our lab check was on faces of metals, clean and with atoms or small molecules. r²SCAN missed 19 measured shifts of the substrate's own top atoms by 0.07 eV on average, or 20% of their mean size (RPBE by 0.06 eV and PBEsol by 0.06 eV), and by 0.1 at most, and had the right sign in 15 of the 15 of 0.2 eV or more. It missed 34 binding energies by 0.20 eV on average, or 0.05% (RPBE by 0.26 eV and PBEsol by 0.27 eV), and by 0.7 at most. In a change of those from one species or surface to another it missed by 0.29 eV, or 23% of the changes' mean size. That met our own marks. It had no case like this one, with such a species on this sort of substrate, so these values' errors may be larger. The scale of Ru and Al is set in a metallic crystal, and carries over to other materials less well. On such scales r²SCAN's binding energies of gases were off from measurements by -0.1 to +0.1 eV for Sn, -1.2 to -0.3 eV for Ti, -1.1 to -0.3 eV for Cr, +0.3 to +0.4 eV for Fe and +0.2 to +0.9 eV for Co (at most 0.3%), and no other element was tested. A distance between such a line and another element's has that error too, and shifts between like compounds should be surer. On the molecules by which we chose the PAW files, r²SCAN's shifts differed on average from those of all-electron PySCF, whose whole core relaxes, by 0.09 eV for Cl (3%; 7 molecules; 0.03 eV in the final-state part alone), 0.34 eV for Ru (5%; 3 molecules; 0.07 eV in the final-state part alone) and 0.15 eV for Al (6%; 6 molecules; 0.09 eV in the final-state part alone). In tests on Al, Cu or Ru, a line moved by 0.02 eV on average and 0.07 at most with the holes twice as far apart, at the same coverage (6 holes, in PBEsol); by 0.01 eV on average and 0.02 at most with a finer k-mesh (6 holes, in PBEsol); by 0.04 eV on average and 0.14 at most with a cutoff of 600 eV and exact projectors (6 holes, in r²SCAN). At the top of a tall species the holes' distance moved one by 0.11 eV. No thicker slab of a metal was tested. No shift of a surface species from a free molecule was checked against measurements, and such a one also has the error of the face's vacuum level. The lines are for this coverage, and include the field of the species in the other cells. In three PBEsol tests outside metals, a quarter of the coverage moved a line by 0.14 to 0.37 eV, or 14 to 27% of the species' change to the vacuum level. A line also depends on its structure: bonds 0.02 Å shorter moved one molecule's Hf 4f by 0.22 eV.", "substrate": {"about": "Its own lines are of a hole in a supercell of 128 atoms of the bulk crystal, at the slab's calculated lattice. The scales' crystals have lattices of their own, so even a pure metal's line can differ a little from the one that sets its scale.", "binding_energy_eV": {"Ru 3d5/2": {"r²SCAN": 278.67, "RPBE": 278.71, "PBEsol": 278.68}, "Al 2p3/2": {"r²SCAN": 71.62, "RPBE": 71.71, "PBEsol": 71.67}}, "clean_face's_work_function_eV": {"r²SCAN": 4.75, "RPBE": 4.58, "PBEsol": 4.8}, "work_function_with_the_species_in_r²SCAN_eV": 4.3}, "lines": [{"line": "Cl 2p3/2", "atom": "Cl1", "which_is": "Cl in HCl, bonded to H, and to Ru of the surface", "atoms_like_it_with_itself": 1, "bond_lengths_ang": {"H": [1.29], "surface Ru": [2.56]}, "height_over_the_clean_face's_outermost_heavy_atom_ang": 2.7, "binding_energy_eV": {"r²SCAN": 200.71, "RPBE": 200.64, "PBEsol": 200.63}, "shifts": [{"from": "free HCl's Cl bonded to H", "eV": {"r²SCAN": -1.93, "RPBE": -2.17, "PBEsol": -1.97}, "initial-state_part_in_r²SCAN_eV": 1.58, "final-state_part_in_r²SCAN_eV": -3.51}], "in_r²SCAN": {"bader_charge_without_and_with_the_hole_e": [-0.33, 0.07], "species'_gain_of_bader_electrons_with_the_hole": 0.62, "correction_for_the_hole's_images_already_included_eV": -0.01}}, {"line": "Ru 3d5/2", "atom": "Ru2", "which_is": "surface Ru bonded to 6 Al and 4 Ru, and to Cl of the species", "atoms_like_it_with_itself": 1, "bond_lengths_ang": {"Al": [2.58, 2.58, 2.59, 2.59, 2.63, 2.63], "Ru": [3.01, 3.01, 3.04, 3.04], "species Cl": [2.56]}, "height_over_the_clean_face's_outermost_heavy_atom_ang": 0.1, "binding_energy_eV": {"r²SCAN": 278.72, "RPBE": 278.75, "PBEsol": 278.75}, "shifts": [{"from": "the substrate's own line", "eV": {"r²SCAN": 0.06, "RPBE": 0.05, "PBEsol": 0.07}, "initial-state_part_in_r²SCAN_eV": 0.18, "final-state_part_in_r²SCAN_eV": -0.12}], "in_r²SCAN": {"bader_charge_without_and_with_the_hole_e": [-1.61, -1.45], "correction_for_the_hole's_images_already_included_eV": 0.0}}], "agreement_of_the_functionals": {"shifts_whose_sign_they_agree_on": 1, "shifts_whose_sign_they_disagree_on": 0, "other_shifts_within_0.1_eV_of_zero_in_one_or_more": 1, "their_mean_span": "0.13 eV, or 13% of the shifts' mean size"}, "clean_face's_top_atoms'_binding_energies_in_r²SCAN_eV": ["Ru bonded to 6 Al and 4 Ru, 0.0 Å deep: 278.53", "Ru bonded to 8 Al and 6 Ru, 2.1 Å deep: 278.81"], "structure": {"about": "In Å, with z along the outward normal. The atoms with lines are numbered, and the rest of the species and the slab's nearest atoms follow.", "cell_ang": [[11.907, 0.0, 0.0], [-5.954, 8.42, 0.0], [0.0, 0.0, 20.0]], "atoms": ["Cl1 0.00 0.00 0.00", "Ru2 0.05 0.00 -2.56", "H 1.26 -0.03 0.30", "Al 1.55 2.10 -2.69", "Al -1.44 -2.10 -2.69", "Al -1.44 2.11 -2.68", "Al 1.55 -2.10 -2.68", "Al -1.42 0.00 -4.74", "Al 1.53 0.00 -4.74", "Ru -2.95 0.00 -2.68", "Ru 3.06 0.00 -2.68", "Ru 0.05 -2.10 -4.76", "Ru 0.05 2.10 -4.76"]}, "run_times": ["the ground state of a slab in VASP, in PBEsol and then RPBE and then r²SCAN (66 atoms): 559 s on 16 vCPUs (Intel Xeon).", "a core hole of a slab in VASP, in PBEsol and then RPBE and then r²SCAN, 2 runs (66 atoms): 678 to 1,335 s each on 16 vCPUs (AMD EPYC, Intel Xeon)."]}